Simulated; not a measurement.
{"film": "amorphous In–Ga oxide (In:Ga = 1:5)", "atoms_in_a_cell": {"In": 12, "Ga": 60, "O": 108}, "method": "Plane-wave PAW calculations in our DFT code, on periodic amorphous cells of about 72 metal atoms, which a learned potential quenched and r²SCAN relaxed. The other methods are single points there, and the nuclei are at rest. DD-PBE0 has 1/ε∞ of exact exchange, and HISS is a double range-separated hybrid. DD-RSH-CAM has Thomas and Fermi's range here, counting the d shells, which isn't fitted to ε(q) as the published method's is. In the gaps that share is 0.298 and that range 1.29 Å⁻¹, while for ε∞ DD-PBE0's share is 1.11 over r²SCAN's ε∞ of the cell. The structures are from the one k-point (¼, ¼, ¼), and the levels and masses from a 2×2×2 mesh that includes Γ. Permittivities are by perturbation theory, with the field on a shifted 2×2×2 mesh. The middle of the smooth cutoff is at 540 eV, or 510 in the hybrids and 570 in TASK, and the ageing's trials were at 330.", "film's_making": "The film is modelled by 8 cubic, periodic and stoichiometric cells of 180 atoms, with no surface and no hydrogen of their own. A learned potential cooled each from a melt, at 10 K/ps from 1,900 to 700 K, at no pressure. r²SCAN relaxed the cells to zero pressure, though a cube keeps a shear stress of about 1 GPa, and aged them: it put a vacancy (neutral, and +2) or a proton at each O, or a hydride beside each metal atom, relaxed, undid that and relaxed again, and kept any form that was over 0.04 eV lower with no O–O or metal–metal bond. A wider search can still find lower ones. A sputtered or ALD film isn't made so, and its structure may differ.", "definitions": "The gap is from the highest filled level to the lowest empty one. The former is a localised tail state, so it isn't a Tauc gap. An edge's zero is the electrostatic potential within 0.5 Å of the O nuclei, less the free atom's, as a mean. It depends on the PAW datasets, so only changes between films in one method mean anything. Those aren't band offsets, since the zero moves with O's neighbours, as a core level does. The mass is the mean of three at the conduction band's minimum, with no carriers. The ions' part is harmonic and at fixed strain, and one soft mode can raise it greatly, so a film's is its cells' median. A metal atom is bonded to each O within 2.65 Å for In, 2.4 for Ga and 2.5 for Zn. The number of atoms that a state is spread over is the inverse of the sum of their shares' squares. Bragg strength is the mean of the three largest |⟨exp(ik·r)⟩|², and crystal-like atoms are counted by Steinhardt's q₆, each for the more ordered of the cations and the anions. A cell that passed 0.35 or 25% was dropped.", "known_errors": "In one cell of InGaZnO₄, Γ alone gave gaps within 0.05 eV (1.1%) of this mesh's in r²SCAN, TASK, HSE06, PBE0, DD-RSH-CAM and G₀W₀, and finer meshes raised r²SCAN's ε∞ by 0.4%. G₀W₀'s gap there, at Γ, was 21% wider from HSE06 than from r²SCAN. Before any ageing, eight cells of InGaZnO₄ that were three times as large had mean gaps at Γ 11 ± 4% narrower in r²SCAN and 7 ± 2% in HSE06 than eight of this size (with standard errors). So the gap isn't converged in size, probably since a larger cell holds a deeper tail state. In r²SCAN those cells were 1.3 ± 0.8% denser, and their mean bonds 0.1 to 0.2% longer. For ten cells drawn at random across the films, r²SCAN in VASP (at 600 eV, with its own PAW datasets) gave gaps at Γ 1.2 to 2.7% narrower than our DFT code's, and pressures of 0.8 to 1.1 GPa, which our DFT code's stiffnesses turn into 0.8 to 1.2% more volume. With harder datasets, at 750 eV and Γ alone, one of them had −0.6 GPa.", "lab_check": "Against measured films, r²SCAN's densities of InGaZnO₄, In₂O₃ and Ga₂O₃ were 2.3% off and the peaks of six bond lengths 0.9% (root mean squares), within our bars of 5 and 2%. Ten measured gaps, of eight compositions from In:Ga:Zn 1:0:1 to Ga₂O₃, were compared with the nearest of ours. On average HSE06's were 21% too narrow, which misses our bar of 15%, r²SCAN's 56%, TASK's 25% and those of G₀W₀ on r²SCAN 6%, while HISS's were 8% too wide, DD-PBE0's 9% and DD-RSH-CAM's 34%. A measured gap is an extrapolated onset, which leaves out the tail states that set these. HSE06's changes with composition were off by 18% of the measured changes (0.14 eV), within our bar of 50%. With no bar set, for InGaZnO₄ and Ga₂O₃ the root of DD-PBE0's ε∞ was 3 to 5% under the refractive index at 620 to 980 nm, and that ε∞ with the ions' part was 1 and 10% over the static permittivity. The masses and edges weren't checked.", "cell": 8, "structure_in_r²SCAN": {"cube's_side_Å": 12.9808, "positions_Å": ["In 10.167 11.601 4.865", "In 0.026 10.473 3.581", "In 10.461 10.702 8.880", "In 8.937 5.768 6.328", "In 2.965 7.122 5.957", "In 5.380 8.410 11.754", "In 12.680 1.033 4.368", "In 7.738 7.597 3.651", "In 11.226 4.553 4.373", "In 8.983 11.013 11.979", "In 10.692 6.539 1.622", "In 10.791 2.814 1.638", "Ga 2.744 6.158 12.165", "Ga 5.815 9.769 1.858", "Ga 0.803 6.849 3.776", "Ga 10.626 3.396 7.307", "Ga 10.208 0.747 8.810", "Ga 0.594 2.754 7.333", "Ga 5.904 4.426 8.003", "Ga 4.587 1.384 11.907", "Ga 6.989 11.485 3.714", "Ga 12.577 11.628 7.071", "Ga 9.481 1.272 11.942", "Ga 7.093 2.962 10.463", "Ga 2.219 10.438 6.128", "Ga 5.734 11.345 12.162", "Ga 7.173 6.138 10.606", "Ga 3.024 10.620 10.312", "Ga 4.933 9.785 7.563", "Ga 5.176 5.233 3.967", "Ga 1.759 0.703 10.042", "Ga 2.659 4.833 8.727", "Ga 10.956 8.092 4.628", "Ga 7.518 1.997 7.256", "Ga 10.939 6.141 9.400", "Ga 3.014 1.366 3.782", "Ga 7.664 2.060 1.680", "Ga 10.117 9.535 1.845", "Ga 8.119 4.667 2.879", "Ga 7.014 11.711 7.027", "Ga 12.076 12.181 11.379", "Ga 5.923 6.227 1.029", "Ga 0.678 7.369 0.617", "Ga 4.109 2.571 6.695", "Ga 6.236 7.252 6.235", "Ga 4.436 12.611 5.665", "Ga 12.966 5.572 6.907", "Ga 0.228 8.463 7.843", "Ga 1.041 10.447 0.046", "Ga 2.399 4.025 4.476", "Ga 12.618 4.731 12.117", "Ga 8.598 9.442 6.567", "Ga 11.934 2.857 10.209", "Ga 8.250 8.475 9.671", "Ga 2.821 7.859 9.401", "Ga 12.761 8.954 10.846", "Ga 9.332 1.946 4.714", "Ga 6.230 2.272 4.470", "Ga 8.853 4.407 12.708", "Ga 3.896 3.723 1.426", "Ga 5.079 0.383 1.715", "Ga 0.662 3.427 2.194", "Ga 9.390 12.548 1.793", "Ga 4.582 12.834 8.864", "Ga 7.310 12.938 9.880", "Ga 2.819 11.169 2.832", "Ga 4.589 4.539 11.018", "Ga 1.957 0.474 6.860", "Ga 9.973 7.611 11.807", "Ga 1.482 2.345 12.617", "Ga 3.471 8.042 2.228", "Ga 12.636 0.088 1.421", "O 9.034 9.144 11.207", "O 2.498 7.355 0.793", "O 4.212 5.125 12.740", "O 1.675 8.779 6.715", "O 12.226 11.566 5.302", "O 4.429 10.292 11.428", "O 6.856 5.752 7.147", "O 5.837 6.909 4.445", "O 6.770 9.788 6.980", "O 4.032 9.832 2.463", "O 10.076 9.469 5.410", "O 1.369 2.185 3.583", "O 0.352 12.556 3.002", "O 11.658 10.501 10.648", "O 7.167 3.201 8.665", "O 12.277 4.291 0.899", "O 2.563 7.505 3.729", "O 5.163 7.896 1.420", "O 10.526 1.711 10.382", "O 2.832 4.840 10.559", "O 1.040 6.290 5.618", "O 11.412 12.473 8.189", "O 9.847 8.030 3.025", "O 7.077 9.594 3.275", "O 12.792 11.835 0.079", "O 2.806 6.567 8.129", "O 10.511 8.357 0.486", "O 6.475 6.665 12.280", "O 11.432 7.578 10.629", "O 6.389 9.860 0.093", "O 3.448 12.923 2.579", "O 5.400 2.928 11.205", "O 0.068 0.505 10.617", "O 6.337 1.382 2.723", "O 10.343 12.589 12.016", "O 12.228 6.848 8.016", "O 1.768 1.594 8.422", "O 5.737 5.287 9.763", "O 12.732 6.910 2.098", "O 3.985 10.854 6.307", "O 4.777 5.252 2.148", "O 10.644 0.735 4.870", "O 1.419 11.694 7.275", "O 8.961 2.535 2.981", "O 4.699 8.061 6.770", "O 0.839 6.128 12.199", "O 4.554 2.109 0.745", "O 0.318 1.725 0.921", "O 6.204 12.063 5.314", "O 7.520 6.287 1.986", "O 2.962 12.327 9.628", "O 8.042 7.754 5.941", "O 0.285 1.174 6.344", "O 10.993 6.389 5.360", "O 5.957 11.716 2.227", "O 3.739 5.228 5.144", "O 8.800 11.377 6.531", "O 11.046 10.697 2.887", "O 8.501 5.732 4.349", "O 0.126 8.851 12.678", "O 1.969 10.504 4.331", "O 6.553 7.970 9.973", "O 1.017 4.441 8.058", "O 10.893 0.629 1.747", "O 12.706 8.432 4.220", "O 9.853 5.945 12.748", "O 9.426 1.944 7.647", "O 1.066 4.873 3.441", "O 5.439 0.512 10.312", "O 10.094 4.789 2.507", "O 2.082 3.641 0.858", "O 1.003 8.413 9.558", "O 12.116 9.920 7.764", "O 2.405 2.930 6.036", "O 1.486 10.550 11.266", "O 2.700 1.472 11.523", "O 4.041 0.698 7.300", "O 9.121 12.296 9.459", "O 9.105 10.866 1.041", "O 3.646 3.181 3.267", "O 8.985 6.755 10.127", "O 3.565 9.478 8.929", "O 7.209 11.553 11.110", "O 6.543 3.966 3.826", "O 2.639 0.035 5.162", "O 8.392 0.718 0.646", "O 11.961 2.613 8.394", "O 9.956 2.905 12.723", "O 5.578 11.376 8.412", "O 11.997 2.917 3.319", "O 10.086 5.094 7.992", "O 7.916 1.409 10.931", "O 7.695 1.571 5.419", "O 12.260 3.980 6.222", "O 3.510 7.510 11.091", "O 11.519 4.733 10.549", "O 4.104 3.829 8.145", "O 9.237 9.128 8.317", "O 0.367 3.170 11.371", "O 1.500 10.344 1.771", "O 8.655 12.239 3.486", "O 5.901 3.045 6.486", "O 4.651 1.418 4.894", "O 7.034 0.377 8.017", "O 9.746 3.592 5.599", "O 7.681 3.825 1.088", "O 5.006 12.812 12.902", "O 7.902 4.444 11.171"], "greatest_shear_stress_from_being_held_cubic_GPa": 1.4}, "network_in_r²SCAN": {"percent_of_atoms_by_their_number_of_bonds": {"In": {"4": 8, "5": 42, "6": 50}, "Ga": {"4": 53, "5": 42, "6": 5}, "O": {"2": 1, "3": 87, "4": 12}}, "bonds'_quartiles_Å": {"In–O": [2.118, 2.152, 2.205], "Ga–O": [1.849, 1.882, 1.93]}, "percent_of_linked_polyhedra_that_share": {"a corner": 85, "an edge": 15, "a face": 0}, "radius_of_a_cell's_widest_void_to_the_nuclei_Å": 2.5, "Bragg_strength": 0.19, "percent_of_crystal-like_atoms": 2, "mean_Bader_charges_e": {"In": 1.97, "Ga": 1.97, "O": -1.32}}, "edge_states_in_HSE06": {"highest_filled": {"atoms_that_it_is_spread_over": 4, "percent_on": {"In": 2, "Ga": 2, "O": 96}}, "lowest_empty": {"atoms_that_it_is_spread_over": 145, "percent_on": {"In": 14, "Ga": 33, "O": 53}}}, "warnings_on_these_values": ["permittivities: soft_polar_mode"], "values": {"gap, in eV": {"r²SCAN": 1.92, "TASK": 3.01, "HSE06": 3.04, "HISS": 4.04, "DD-PBE0": 4.22, "DD-RSH-CAM": 4.96, "G₀W₀ on r²SCAN": 3.54}, "valence edge against a reference at the O atoms, in eV": {"r²SCAN": -10.14, "TASK": -10.67, "HSE06": -10.93, "HISS": -11.99, "DD-PBE0": -11.69, "DD-RSH-CAM": -12.43}, "conduction edge against a reference at the O atoms, in eV": {"r²SCAN": -8.22, "TASK": -7.66, "HSE06": -7.89, "HISS": -7.95, "DD-PBE0": -7.47, "DD-RSH-CAM": -7.47}, "electron's effective mass, in m₀": {"r²SCAN": 0.273, "TASK": 0.335, "HSE06": 0.292}, "optical permittivity ε∞": {"r²SCAN": 3.7, "DD-PBE0": 3.38}, "ions' part of the static permittivity": {"r²SCAN": 8.6}, "density, in g/cm³": {"r²SCAN": 5.53}, "mean In–O bond, in Å": {"r²SCAN": 2.167}, "mean Ga–O bond, in Å": {"r²SCAN": 1.906}, "mean number of bonds of In": {"r²SCAN": 5.42}, "mean number of bonds of Ga": {"r²SCAN": 4.52}, "mean number of bonds of O": {"r²SCAN": 3.11}}, "ageing_in_r²SCAN": {"trials": 396, "of_which_lowered_the_cell": 0, "lower_forms_taken": 0, "each_cell's_fall_in_energy_eV": [0.0], "like_trials_afterwards_at_random_sites": 24, "falls_of_over_0.04_eV_in_those": []}, "note_on_the_runs": "A run of the ageing, or of its test, holds dozens to hundreds of relaxations, of which only the longest gives the steps and atoms below. A figure in a warning there is one run's.", "run_times": ["anneals by molecular dynamics, and relaxations with a learned potential, and not DFT, 7 runs (180 atoms): 139 to 1,118 s each on one shared H100.", "r²SCAN relaxation of the atoms and the volume, in our DFT code (180 atoms): 46 s on 16 vCPUs (AMD EPYC).", "r²SCAN relaxations that age the cell, in our DFT code, 2 runs (179 atoms): 91 to 1,211 s each on one H200.", "permittivities by perturbation theory, in r²SCAN and then DD-PBE0, in our DFT code (180 atoms): 188 s on one H200.", "single points in r²SCAN, TASK, HSE06, HISS, DD-PBE0, DD-RSH-CAM, with the search for lower states, in our DFT code (180 atoms): 216 s on one H200.", "G₀W₀ on r²SCAN, in our DFT code (180 atoms): 43 s on one H200.", "effective masses by perturbation theory, in r²SCAN, TASK and HSE06, in our DFT code (180 atoms): 27 s on one H200.", "r²SCAN relaxations that test the cell's ageing, in our DFT code (179 atoms): 82 s on one H200."]}